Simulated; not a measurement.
{"formula": "TaNb2B6", "space_group": "P6/mmm", "property": "surface energy and work function", "of": {"face": "(1 0 -1 3)", "termination": "3 B, with TaNb2 at 0.35 Å beneath it as cut"}, "method": {"name": "r²SCAN on a slab", "program": "dft", "known_error": "In our r²SCAN tests, work functions were 0.2 eV too low on average and up to 0.7 (37 faces of 16 crystals), and five elements' mean surface energies within 21% of measurement; compounds' are untested."}, "notes": ["The surface stress is rough: in our test on one face of a metal, it went from 0.8 to 1.9 N/m with the mesh and the thickness.", "The cut breaks 30.3 Nb–B (2.44 to 2.45 Å), 15.1 Ta–B (2.43 Å), 12.6 Nb–Nb (3.10 to 3.35 Å), 7.6 B–B (1.79 Å), 5.0 Ta–Nb (3.31 Å) and 5.0 Ta–Ta (3.10 Å) bonds per nm², for the two new faces together.", "The slab is bare and stoichiometric. A learned potential (PET-OMat) chose its cut and starting positions, from which r²SCAN relaxed it. A reconstruction may have been missed, and no other thickness was tried.", "The values leave out spin–orbit coupling."], "structure": {"cell": {"a": 3.097, "c": 9.962}, "sites": [["Ta", "1a", 0, 0, 0], ["Nb", "2e", 0, 0, 0.332], ["B", "2d", "1/3", "2/3", 0.5], ["B", "4h", "1/3", "2/3", 0.1649]], "relaxed_in": "r²SCAN", "starting_structure": "a calculated one, made by putting other elements into a structure from the Materials Project or the Crystallography Open Database and relaxing it with the learned potential PET-OMat", "slab": {"atoms": 45, "thickness_A": 10.4, "surface_cell": {"a": 3.1, "b": 12.9, "gamma": 83.1}}}, "values": {"surface_energy_J_per_m2": 1.78, "work_function_eV": 4.35, "tensile_surface_stress_averaged_over_directions_N_per_m": 4.9, "outer_atoms_move_out_from_slab_middle_A": {"B": -0.05}}, "ground_state": {"method": "r²SCAN", "program": "dft", "energy_above_hull_meV_per_atom": 24, "magnetic_order": "none"}, "run_times": {"this_property": ["The learned potential PET-OMat, first guess at the structure, which DFT may not use (9 atoms): 9 s on 4 vCPUs (AMD EPYC).", "The learned potential PET-OMat, screening and relaxations of candidate slabs, 3 runs (at most 112 atoms): from 32 s (1 face) to 2.2 min (13 faces) on 16 vCPUs (AMD EPYC), summing to 3.8 min.", "r²SCAN relaxation in a fixed cell (45 atoms, 36 k-points, cell with vacuum, 5 steps): 4 s on one H100 GPU.", "r²SCAN relaxation in a fixed cell, 3 runs (cell with vacuum): from 11 s (18 atoms, 144 k-points, 5 steps) to 52 s (72 atoms, 24 k-points, 7 steps) on 16 vCPUs, summing to 1.7 min.", "r²SCAN single point, 5 runs: from 34 s (9 atoms, 2,880 k-points) to 82 s (36 atoms, 108 k-points, cell with vacuum) on 16 vCPUs (Intel Xeon), summing to 5.0 min.", "r²SCAN single point, 3 runs: from 18 s (9 atoms, 2,268 k-points) to 73 s (9 atoms, 2,700 k-points) on 4 vCPUs (Intel Xeon), summing to 2.2 min.", "Together these used 2.9 vCPU-hours and 4 s of an H100.", "These runs were for 4 cuts of its faces together."]}}